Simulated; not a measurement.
{"material": "AlN, as a (0001) film at 0% biaxial strain", "series": ["Wurtzites, in a cell of 48 formula units, as a film at 0% strain: the host changes", "AlN, in a cell of 48 formula units, as a film: the strain changes"], "method": "Plane-wave PAW DFT in our DFT code, with static nuclei, in a neutral periodic cell of 48 formula units, Al48N48. Structures were searched with the learned potential PET-MAD, which also proposed the steps, and relaxed on r²SCAN+rVV10's forces at the k-point (¼, ¼, ¼). Values in r²SCAN, PBEsol and LDA are each relaxed again in that functional, on its own lattice, and HSE06's are single points on the r²SCAN+rVV10 structures. Energies, gaps and charges are taken on four k-points that include Γ, after a search for lower electronic states, which also tries spin in the main method, and in the others if the gap is narrow. A gap is between the last filled and the first empty level there, a defect's included. The smooth cutoff is centred at 570 eV, or 510 eV in HSE06. The film is a bulk cell with no surfaces, whose plane is held at this strain from the same composition's stress-free wurtzite phase (positive is tensile). Its height is free. The RPA (with screening to 400 eV) is a single point on r²SCAN's orbitals, with the r²SCAN+rVV10 structures folded back to their small cells (8×8×5 k-points for 4 atoms). Coordinations are Hoppe's effective ones, with their weighted bond lengths. Uniform reversal is a climbing elastic band on which the columns of atoms along c are held in step. The atoms are otherwise free. A barrier is its top over the starting state. That top wasn't tested for a second unstable direction, so a lower way may lie beside it. The polarisation is half the charge that a reversal moves along c, by Berry phases. Those phases, and the images' and the reversed state's energies, are at (¼, ¼, ¼). The steepest slope is the field along c at which the band's own path would run downhill throughout. Nothing is relaxed in a field, so it only estimates the intrinsic coercive field. Real films switch by nuclei and moving walls, at lower fields. The free path holds no atoms, and its barrier depends on the cell's size. It was searched with PET-MAD, on which its way between the saddles rests. The other methods have only the saddle that is highest in the main one.", "known_errors": ["The checks against measurements give mean differences, for r²SCAN+rVV10 unless another method is named. Our marks were set beforehand. A value's is in brackets, and changes between compositions or stresses have to be within 50% of their size, with 80% going the right way.", "The polarisation, against the remanent one of AlScN, AlBN, AlYN, AlGdN, GaScN and ZnMgO films: 7% off on 15 values (mark 10%); the changes are 37% off; 6 of 6 go the right way. This met our marks.", "The steepest slope of a uniform reversal's energy against its polarisation, in stress-free cells, against alloy films' coercive fields: 4.0 times as large on 9 values (mark 50%). This missed our marks. In clamped AlScN it's 6 times. Films switch by nuclei and moving walls.", "That slope's relative changes, against those of coercive fields: the changes are 39% off; 12 of 14 go the right way. This met our marks.", "Barriers have no measured values. Other dopants weren't checked, nor the effects of vacancies.", "VASP's r²SCAN+rVV10 differs by 1% on 6 barriers (of 228 meV per formula unit on average).", "In undoped crystals, on 24 barriers (of 409 meV per formula unit on average), the differences from the RPA are 3% for r²SCAN+rVV10, 4% for r²SCAN, 8% for PBEsol, 4% for LDA and 2% for HSE06.", "The free path is searched twice, the second time harder, and the lower sound one is kept. ", "Our DFT code warns that the Berry phases' mesh is coarse, but 2×2×4 k-points changed 7 polarisations by 0.2% at most.", "Another quasi-random arrangement of the dopants changed 12 uniform barriers by 4% on average, and 19 meV per formula unit at most."], "starting_state": {"r²SCAN+rVV10": {"a_A": 3.104, "c_A": 4.972, "c_over_a": 1.602, "mean_u": 0.3817, "least_and_most_buckling_of_a_column_A": [0.59, 0.59], "volume_per_cation_site_A3": 20.74, "by_element": {"Al": {"coordination": 4.0, "bond_A": 1.889, "bader_charge_e": 2.5}, "N": {"coordination": 4.0, "bond_A": 1.889, "bader_charge_e": -2.5}}, "mean_stress_in_the_plane_GPa": -0.1}, "gap_eV": {"r²SCAN+rVV10": 4.89, "HSE06": 5.63}}, "uniform_reversal": {"by the layered hexagonal structure": {"motion": "Each buckled layer flattens, and buckles the other way.", "barrier_meV_per_formula_unit": {"r²SCAN+rVV10": 434.9, "r²SCAN": 440.3, "PBEsol": 397.0, "LDA": 405.3, "HSE06": 431.1, "RPA@r²SCAN": 435.8}, "polarisation_uC_per_cm2": {"r²SCAN+rVV10": 134.9, "r²SCAN": 134.7, "PBEsol": 133.8, "LDA": 136.0}, "steepest_slope_as_a_field_there_and_back_MV_per_cm": {"r²SCAN+rVV10": [40.3, 40.0], "r²SCAN": [40.5, 40.2], "PBEsol": [36.5, 36.7], "LDA": [38.0, 38.2]}, "reversed_state's_energy_meV_per_formula_unit": {"r²SCAN+rVV10": 0.0, "r²SCAN": 0.0, "PBEsol": 0.0, "LDA": 0.0}, "r²SCAN+rVV10": {"anions'_mean_travel_against_the_cations_A": 1.176, "effective_charge_of_an_anion_over_that_travel_e": -2.97, "images": {"charge_switched_uC_per_cm2": [0.0, 8.7, 21.6, 40.6, 65.8, 97.8, 134.9, 172.2, 204.0, 229.3, 248.2, 261.2, 269.9], "energy_meV_per_formula_unit": [0.0, 24.8, 90.3, 185.3, 294.6, 393.0, 435.2, 392.9, 294.6, 185.2, 90.3, 25.0, 0.0], "largest_force_left_eV_per_A": 0.06}}, "top": {"r²SCAN+rVV10": {"a_A": 3.104, "c_A": 4.389, "c_over_a": 1.414, "mean_u": 0.5, "least_and_most_buckling_of_a_column_A": [0.0, 0.0], "volume_per_cation_site_A3": 18.31, "by_element": {"Al": {"coordination": 3.5, "bond_A": 1.821, "bader_charge_e": 2.53}, "N": {"coordination": 3.5, "bond_A": 1.821, "bader_charge_e": -2.53}}, "mean_stress_in_the_plane_GPa": -35.6}, "gap_eV": {"r²SCAN+rVV10": 4.33, "HSE06": 5.02}}}}, "lowest_free_path_found": {"search": "PET-MAD relaxed 10 paths, towards 1 reversed state. The one that was kept, by its r²SCAN+rVV10 top, began as the route by the layered hexagonal structure, taken by single columns. It has 22 high summits in PET-MAD, of which r²SCAN+rVV10 refined 1.", "barrier_meV_per_formula_unit": {"r²SCAN+rVV10": 95.9, "r²SCAN": 92.2, "PBEsol": 93.6, "LDA": 97.3, "HSE06": 93.0}, "r²SCAN+rVV10": {"barrier_eV_per_cell": 4.6, "barrier_over_the_lowest_uniform_one": 0.22, "columns_at_the_top": {"under a fifth of the way": 18, "on their way": 1, "over four fifths of the way": 5}}, "top": {"r²SCAN+rVV10": {"a_A": 3.104, "c_A": 5.047, "c_over_a": 1.626, "mean_u": 0.4349, "least_and_most_buckling_of_a_column_A": [-0.62, 0.63], "volume_per_cation_site_A3": 21.05, "by_element": {"Al": {"coordination": 3.9, "bond_A": 1.88, "bader_charge_e": 2.5}, "N": {"coordination": 3.9, "bond_A": 1.88, "bader_charge_e": -2.5}}, "mean_stress_in_the_plane_GPa": -1.9}, "gap_eV": {"r²SCAN+rVV10": 4.45, "HSE06": 5.17}}}, "changes": {"from": "AlN, stress-free", "the barrier to uniform reversal by the layered hexagonal structure, in meV per formula unit": {"r²SCAN+rVV10": 208.7, "r²SCAN": 205.5, "PBEsol": 202.5, "LDA": 211.2, "HSE06": 207.5, "RPA@r²SCAN": 192.8, "methods_agree_on_the_sign": "yes"}, "the barrier on the lowest free path found, in meV per formula unit": {"r²SCAN+rVV10": 0.9, "r²SCAN": 0.8, "PBEsol": 1.1, "LDA": 1.3, "HSE06": 1.0, "methods_agree_on_the_sign": "too close to tell"}, "the polarisation that reverses by the layered hexagonal structure, in μC/cm²": {"r²SCAN+rVV10": -0.1, "r²SCAN": 0.0, "PBEsol": 0.0, "LDA": 0.0, "methods_agree_on_the_sign": "too close to tell"}}, "r²SCAN+rVV10_structure_at_the_top_by_the_layered_hexagonal_structure": {"cell_A": [[9.311, 0.0, 0.0], [0.0, 10.752, 0.0], [0.0, 0.0, 8.777]], "fractional_positions": {"Al": "0.0000 0.0000 0.9704; 0.1667 0.2500 0.9704; 0.0000 0.1667 0.2204; 0.1667 0.4167 0.2204; 0.0000 0.0000 0.4704; 0.1667 0.2500 0.4704; 0.0000 0.1667 0.7204; 0.1667 0.4167 0.7204; 0.0000 0.5000 0.9704; 0.1667 0.7500 0.9704; 0.0000 0.6667 0.2204; 0.1667 0.9167 0.2204; 0.0000 0.5000 0.4704; 0.1667 0.7500 0.4704; 0.0000 0.6667 0.7204; 0.1667 0.9167 0.7204; 0.3333 0.0000 0.9704; 0.5000 0.2500 0.9704; 0.3333 0.1667 0.2204; 0.5000 0.4167 0.2204; 0.3333 0.0000 0.4704; 0.5000 0.2500 0.4704; 0.3333 0.1667 0.7204; 0.5000 0.4167 0.7204; 0.3333 0.5000 0.9704; 0.5000 0.7500 0.9704; 0.3333 0.6667 0.2204; 0.5000 0.9167 0.2204; 0.3333 0.5000 0.4704; 0.5000 0.7500 0.4704; 0.3333 0.6667 0.7204; 0.5000 0.9167 0.7204; 0.6667 0.0000 0.9704; 0.8333 0.2500 0.9704; 0.6667 0.1667 0.2204; 0.8333 0.4167 0.2204; 0.6667 0.0000 0.4704; 0.8333 0.2500 0.4704; 0.6667 0.1667 0.7204; 0.8333 0.4167 0.7204; 0.6667 0.5000 0.9704; 0.8333 0.7500 0.9704; 0.6667 0.6667 0.2204; 0.8333 0.9167 0.2204; 0.6667 0.5000 0.4704; 0.8333 0.7500 0.4704; 0.6667 0.6667 0.7204; 0.8333 0.9167 0.7204", "N": "0.0000 0.0000 0.2204; 0.1667 0.2500 0.2204; 0.0000 0.1667 0.4704; 0.1667 0.4167 0.4704; 0.0000 0.0000 0.7204; 0.1667 0.2500 0.7204; 0.0000 0.1667 0.9704; 0.1667 0.4167 0.9704; 0.0000 0.5000 0.2204; 0.1667 0.7500 0.2204; 0.0000 0.6667 0.4704; 0.1667 0.9167 0.4704; 0.0000 0.5000 0.7204; 0.1667 0.7500 0.7204; 0.0000 0.6667 0.9704; 0.1667 0.9167 0.9704; 0.3333 0.0000 0.2204; 0.5000 0.2500 0.2204; 0.3333 0.1667 0.4704; 0.5000 0.4167 0.4704; 0.3333 0.0000 0.7204; 0.5000 0.2500 0.7204; 0.3333 0.1667 0.9704; 0.5000 0.4167 0.9704; 0.3333 0.5000 0.2204; 0.5000 0.7500 0.2204; 0.3333 0.6667 0.4704; 0.5000 0.9167 0.4704; 0.3333 0.5000 0.7204; 0.5000 0.7500 0.7204; 0.3333 0.6667 0.9704; 0.5000 0.9167 0.9704; 0.6667 0.0000 0.2204; 0.8333 0.2500 0.2204; 0.6667 0.1667 0.4704; 0.8333 0.4167 0.4704; 0.6667 0.0000 0.7204; 0.8333 0.2500 0.7204; 0.6667 0.1667 0.9704; 0.8333 0.4167 0.9704; 0.6667 0.5000 0.2204; 0.8333 0.7500 0.2204; 0.6667 0.6667 0.4704; 0.8333 0.9167 0.4704; 0.6667 0.5000 0.7204; 0.8333 0.7500 0.7204; 0.6667 0.6667 0.9704; 0.8333 0.9167 0.9704"}}, "run_times": ["one route's r²SCAN+rVV10 relaxations and elastic bands in our DFT code, with starts and steps from PET-MAD (96 atoms): 643 s on 4 vCPUs (AMD EPYC).", "a search for paths with PET-MAD, and its r²SCAN+rVV10 saddles in our DFT code (96 atoms): 2,429 s on 8 vCPUs (AMD EPYC).", "a search for paths with PET-MAD, and its r²SCAN+rVV10 saddles in our DFT code (96 atoms): 5,088 s on 16 vCPUs (AMD EPYC).", "r²SCAN+rVV10 single points in our DFT code, with a search for lower electronic states and Bader charges (96 atoms): 149 s on 8 vCPUs (AMD EPYC).", "the phases, bands and saddle relaxed again in r²SCAN, in our DFT code, with steps from PET-MAD (96 atoms): 494 s on 4 vCPUs (AMD EPYC).", "r²SCAN single points in our DFT code, with a search for lower electronic states (96 atoms): 36 s on 8 vCPUs (AMD EPYC).", "the phases, bands and saddle relaxed again in PBEsol, in our DFT code, with steps from PET-MAD (96 atoms): 246 s on 4 vCPUs (AMD EPYC).", "PBEsol single points in our DFT code, with a search for lower electronic states (96 atoms): 23 s on 8 vCPUs (AMD EPYC).", "the phases, bands and saddle relaxed again in LDA, in our DFT code, with steps from PET-MAD (96 atoms): 255 s on 4 vCPUs (AMD EPYC).", "LDA single points in our DFT code, with a search for lower electronic states (96 atoms): 19 s on 8 vCPUs (AMD EPYC).", "HSE06 single points in our DFT code, with a search for lower electronic states (96 atoms): 21 s on one H100.", "single point with r²SCAN, then the RPA, in our DFT code, 3 runs (4 atoms): 11 to 14 s each on one H200.", "r²SCAN+rVV10 single points in our DFT code, with a search for lower electronic states and Berry phases (96 atoms): 76 s on 8 vCPUs (AMD EPYC).", "r²SCAN single points in our DFT code, with a search for lower electronic states and Berry phases (96 atoms): 68 s on 8 vCPUs (AMD EPYC).", "PBEsol single points in our DFT code, with a search for lower electronic states and Berry phases (96 atoms): 92 s on 8 vCPUs (AMD EPYC).", "LDA single points in our DFT code, with a search for lower electronic states and Berry phases (96 atoms): 40 s on 8 vCPUs (AMD EPYC)."]}